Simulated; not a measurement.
{"formula": "Sc4SiCBi", "space_group": "Cmcm", "property": "Bader charges", "method": {"name": "r²SCAN, with Bader's analysis of the density", "program": "our DFT code", "known_error": "In our tests on over 100 crystals, our DFT code's and VASP's mean charges of an element differed by 0.01 e in the median, and by about 0.3 e at most, in perchlorates, where our DFT code's match a calculation with all the electrons."}, "notes": ["Sites are numbered by element in the order of the structure's list, and are given only where an element's atoms differ by 0.05 e or more.", "A Bader charge is not an oxidation state: in a salt it's usually smaller, and in an alloy it also counts how the atoms share the space.", "Our own script averages the atoms' charges, and gives any maximum of the density on a bond between two like atoms of a non-metal or metalloid to those atoms.", "Electrons between the atoms, as in an electride, count as an atom's unless the density has a maximum there.", "The values leave out spin–orbit coupling."], "structure": {"cell": {"a": 6.236, "b": 14.572, "c": 6.252}, "sites": [["Sc", "4c", 0, 0.0869, 0.25], ["Sc", "4c", 0, 0.4002, 0.25], ["Sc", "8d", 0.25, 0.25, 0], ["Si", "4c", 0, 0.8867, 0.25], ["C", "4c", 0, 0.2459, 0.25], ["Bi", "4c", 0, 0.6011, 0.25]], "relaxed_in": "r²SCAN", "starting_structure": "a calculated one from the Alexandria database"}, "values": {"mean_charges_e": {"Sc": 1.55, "Si": -2.14, "C": -2.28, "Bi": -1.78}, "charges_of_unlike_sites_e": {"Sc1": 1.59, "Sc2": 1.52, "Sc3": 1.54}, "mean_basin_volumes_Å3": {"Sc": 11.8, "Si": 37.6, "C": 16.2, "Bi": 40.8}}, "ground_state": {"method": "r²SCAN", "program": "our DFT code", "energy_above_hull_meV_per_atom": 38, "magnetic_order": "none"}, "run_times": {"this_property": ["Our DFT code, r²SCAN single point with Bader charges (14 atoms, 320 k-points): 14 s on 16 vCPUs (AMD EPYC)."]}}